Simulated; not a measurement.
{"formula": "Ni3RhPd", "space_group": "P-1", "property": "relaxed structure and formation energy", "method": {"name": "r²SCAN", "program": "dft", "known_error": "On magnetic metals in our tests, it missed measured formation enthalpies by 0.08 eV per atom and volumes by 2% on average. Its competing phases and elements may have used any of our builds. Put on one zero, their energies agreed within 0.13 meV per atom in nine of ten, but about one magnetic run in fifty ended in another state."}, "notes": ["A learned potential took the relaxation's first steps, and DFT finished it. No distortion of lower symmetry was looked for, except any that an order of spins or orbitals brings, so the crystal may be unstable against one.", "The hull is built from a list of measured and predicted phases of these elements, in the same method. Most of those were relaxed by a learned potential and then loosely by DFT, which in a few left the potential's cell as it was.", "In our tests the cohesive energies of 22 transition metals missed by 0.4 eV per atom on average, and a compound carries its elements' errors in proportion.", "The states at the Fermi level are averaged over about 0.1 eV.", "A label such as Ni1 counts that element's sites, in the structure's order.", "The formation energy is relative to ferromagnetic fcc Ni, fcc Rh and fcc Pd (ferromagnetic in r²SCAN, unlike the real metal; the moments lower that metal by about 10 meV per Pd atom).", "Our list of phases has no other structure of this formula, so none was compared.", "The calculation leaves out spin–orbit coupling, which is strong on Rh, and can change or remove the moments, and with them the order and any gap.", "r²SCAN can give a metal moments that are too large, or that the real one lacks, and can choose the wrong order."], "structure": {"cell": {"a": 4.471, "b": 4.471, "c": 6.821, "alpha": 72.06, "beta": 71.49, "gamma": 80.85}, "sites": [["Ni", "2i", 0.0464, 0.254, 0.1487], ["Ni", "2i", 0.1401, 0.7578, 0.448], ["Ni", "2i", 0.2408, 0.2501, 0.7543], ["Rh", "2i", 0.338, 0.7584, 0.0534], ["Pd", "2i", 0.4479, 0.2587, 0.3551]], "relaxed_in": "r²SCAN", "before_relaxation": {"source": "a calculated one from the Alexandria database", "space_group": "P-1", "cell": {"a": 4.514, "b": 4.523, "c": 6.903, "alpha": 72.08, "beta": 71.47, "gamma": 80.52}, "sites": [["Ni", "2i", 0.0479, 0.2546, 0.1486], ["Ni", "2i", 0.1403, 0.7577, 0.4476], ["Ni", "2i", 0.2411, 0.2508, 0.7546], ["Rh", "2i", 0.3383, 0.7588, 0.053], ["Pd", "2i", 0.4484, 0.258, 0.3548]]}}, "values": {"formation_energy_eV_per_atom": 0.035, "energy_above_hull_meV_per_atom": 43, "cohesive_energy_eV_per_atom": 4.66, "band_gap_eV": 0.0, "states_at_fermi_level_per_eV_per_atom": 1.05, "unenhanced_sommerfeld_coefficient_mJ_per_K2_per_mol_of_atoms": 2.48, "density_g_per_cm3": 10.43, "volume_Å3_per_atom": 12.27, "magnetic_order": "ferromagnetic", "kind_of_order_is_decided_in_this_method": true, "net_moment_μB_per_formula_unit": 3.78, "dimensions_of_bonding": 3, "is_polar": false, "nearest_neighbours_Å": {"Ni–Rh": 2.5, "Ni–Ni": 2.51, "Ni–Pd": 2.55}, "neighbours": {"Ni1": "4 Rh (2 at 2.54, 1 at 2.59 and 1 at 2.66 Å), 6 Ni at 2.54 to 2.60 Å and 2 Pd at 2.60 and 2.62 Å [cuboctahedron]", "Ni2": "7 Ni at 2.51 to 2.67 Å, 4 Pd at 2.55 to 2.62 Å and 1 Rh at 2.55 Å [cuboctahedron]", "Ni3": "3 Rh (1 at 2.50, 1 at 2.58 and 1 at 2.60 Å), 6 Ni at 2.52 to 2.67 Å and 3 Pd (2 at 2.57 and 1 at 2.65 Å) [cuboctahedron]", "Rh": "8 Ni at 2.50 to 2.66 Å, 2 Rh at 2.58 and 2.70 Å and 2 Pd at 2.63 and 2.66 Å [cuboctahedron]", "Pd": "9 Ni at 2.55 to 2.65 Å, 1 Pd at 2.63 Å and 2 Rh at 2.63 and 2.66 Å [cuboctahedron]"}, "lowest_mixture_of_other_formulas": [{"formula": "Ni4Rh", "space_group": "I4/m", "share_of_atoms": 0.667, "formation_energy_eV_per_atom": -0.002, "structure_is_from": "Alexandria"}, {"formula": "NiPd3", "space_group": "P4/mmm", "share_of_atoms": 0.267, "formation_energy_eV_per_atom": -0.023, "structure_is_by_analogy": true}, {"formula": "Rh", "share_of_atoms": 0.067}], "energy_above_that_mixture_meV_per_atom": 43}, "run_times": {"relaxation_and_ground_state": ["The learned potential PET-OMat, first guess at the structure, which DFT may not use (10 atoms): 8 s on 4 vCPUs (Intel Xeon).", "r²SCAN single point (10 atoms, 75 k-points, spin-polarised): 21 s on 4 vCPUs (AMD EPYC).", "r²SCAN single point, 47 runs: from 9 s (10 atoms, 300 k-points, light settings) to 1.9 min (20 atoms, 384 k-points, spin-polarised) on 16 vCPUs, summing to 25 min.", "r²SCAN relaxation, 2 runs (spin-polarised, 5 steps): 37 s (10 atoms, 350 k-points) and 72 s (20 atoms, 196 k-points) on 16 vCPUs.", "r²SCAN single point, 2 runs (10 atoms, 300 k-points, spin-polarised, light settings): 1.9 to 5.2 min each on 16 vCPUs (AMD EPYC).", "r²SCAN relaxation, with its SCF unconverged (10 atoms, 405 k-points, spin-polarised): 8.5 min on 16 vCPUs (Intel Xeon).", "r²SCAN relaxation (10 atoms, 405 k-points, spin-polarised, 3 steps): 12 min on 32 vCPUs (Intel Xeon).", "r²SCAN single point with band energies, 3 runs (10 atoms, 847 k-points, spin-polarised): from 55 s (bands at 316 k-points) to 66 s (bands at 315 k-points) on 16 vCPUs (AMD EPYC), summing to 3.0 min.", "Together these used 18 vCPU-hours."]}}